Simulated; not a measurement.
{"formula": "Nb2O5", "space_group": "P2_1/m", "property": "lattice thermal conductivity", "of": {"temperature_K": 300}, "method": {"name": "the phonons' Boltzmann equation with three-phonon, four-phonon and isotope scattering, and wave-like tunnelling between branches, on forces from r²SCAN+rVV10", "program": "The DFT code, phono3py 4.13 and FourPhonon 1.3, with our own scripts for the force constants", "known_error": "In our test of r²SCAN+rVV10 near 300 K on 14 crystals of layers or chains, and none of molecules, it was typically a factor of 1.4 from the measured value, and mostly too high."}, "notes": ["The conductivity is a mean over directions, for the perfect lattice as it is at 0 K, whether or not that survives to this temperature.", "The force constants were fitted to the forces in 100 randomly displaced supercells, with Born charges found by perturbation theory with r²SCAN.", "Across weak bonds the value is the least sure: in three layered crystals, other random supercells moved it by 11 to 24%, and the ratio of the best direction to the worst by up to 37%.", "The strongest bonds set the cubic forces' share, which says little of a loosely held atom.", "The carriers' medians are weighted by the heat that each mode carries, and that of the free path needn't be the product of the other two. These medians follow whichever modes still carry the heat, so more scattering can raise them.", "The carriers' speed along a direction is only its part that way, and the figures that name no direction are of the mean.", "Branches are counted from the lowest at each wavevector.", "The phonons' mesh has 539 wavevectors, and a listed mode's share of the heat is that of all its equivalent wavevectors together. The modes nearest Γ also stand for the longer waves that the mesh misses, so their shares, and those of the lowest frequencies, depend on the mesh.", "Tunnelling between branches is in the conductivity, and is left out of the shares of the heat and of the medians.", "An element's sites are numbered in the order in which the structure lists them.", "Wavevectors q are in the reciprocal axes of the conventional cell.", "The remaining notes are on the crystal's structure and ground state.", "In a wide-gap oxide of Ti, V, Nb, Ta, Mo or W, the gap in r²SCAN+rVV10 is typically 0 to 15% below the measured edge of absorption, by our tests."], "caution": "The crystal's structure or ground state is in some doubt; see the notes after the results.", "values": {"conductivity_W_per_m_K": 6.2, "conductivity_by_axis_W_per_m_K": {"a": 5.6, "b": 11, "c": 2.0}, "isotopically_pure_conductivity_W_per_m_K": 6.2, "conductivity_in_100_nm_grains_W_per_m_K": 4.7, "conductivity_by_axis_within_one_100_nm_grain_W_per_m_K": {"a": 3.9, "b": 8.8, "c": 1.6}, "frequency_below_which_heat_is_carried_in_100_nm_grains_cm-1": {"50%": 100, "90%": 355}, "percent_of_heat_by_the_lowest_three_branches_in_100_nm_grains": 53, "lattice_thermal_diffusivity_mm2_per_s": 2.5, "isochoric_heat_capacity_MJ_per_m3_K": 2.49, "heat_carriers": {"median_free_path_nm": 16, "median_speed_km_per_s": 3.1, "median_lifetime_ps": 5.2, "percent_of_heat_capacity_that_carries_half_the_heat": 1.9}, "heat_carriers_along_the_best_direction": {"median_speed_km_per_s": 2.9, "median_lifetime_ps": 4.5, "percent_of_heat_capacity_that_carries_half_the_heat": 1.8}, "heat_carriers_along_the_worst_direction": {"median_speed_km_per_s": 1.5, "median_lifetime_ps": 6.5, "percent_of_heat_capacity_that_carries_half_the_heat": 0.58}, "frequency_below_which_heat_is_carried_cm-1": {"50%": 75, "90%": 307}, "percent_of_heat_by_frequency_cm-1": {"0 to 100": 61, "100 to 200": 20, "200 to 300": 8, "300 to 400": 3, "400 to 500": 2, "500 to 600": 1, "over 600": 4}, "percent_of_heat_by_branch": {"1": 23, "2": 21, "3": 20, "4": 5, "5": 4, "6": 2, "7 to 42": 26}, "modes_that_carry_the_most_heat": [{"branch": 1, "at": "q = (0, 0, 1/7)", "equivalent_wavevectors": 2, "frequency_cm-1": 8, "speed_km_per_s": 6.0, "lifetime_ps": 44, "percent_of_heat": 4.2}, {"branch": 2, "at": "q = (0, 1/11, 0)", "equivalent_wavevectors": 2, "frequency_cm-1": 28, "speed_km_per_s": 3.5, "lifetime_ps": 76, "percent_of_heat": 3.0}, {"branch": 2, "at": "q = (1/7, 0, 0)", "equivalent_wavevectors": 2, "frequency_cm-1": 24, "speed_km_per_s": 3.2, "lifetime_ps": 71, "percent_of_heat": 2.1}, {"branch": 3, "at": "q = (0, 1/11, 1/7)", "equivalent_wavevectors": 4, "frequency_cm-1": 59, "speed_km_per_s": 6.2, "lifetime_ps": 10, "percent_of_heat": 2.0}, {"branch": 3, "at": "q = (0, 1/11, 0)", "equivalent_wavevectors": 2, "frequency_cm-1": 55, "speed_km_per_s": 6.4, "lifetime_ps": 13, "percent_of_heat": 1.7}, {"branch": 3, "at": "q = (1/7, 1/11, 0)", "equivalent_wavevectors": 4, "frequency_cm-1": 66, "speed_km_per_s": 5.6, "lifetime_ps": 10, "percent_of_heat": 1.6}, {"branch": 1, "at": "q = (0, 1/11, 0)", "equivalent_wavevectors": 2, "frequency_cm-1": 21, "speed_km_per_s": 3.0, "lifetime_ps": 52, "percent_of_heat": 1.5}, {"branch": 1, "at": "q = (1/7, 0, 0)", "equivalent_wavevectors": 2, "frequency_cm-1": 18, "speed_km_per_s": 3.1, "lifetime_ps": 49, "percent_of_heat": 1.3}], "heat_capacity_weighted_anharmonic_linewidth_percent_of_frequency": 2.1, "cubic_forces_at_classical_thermal_displacements_percent_of_harmonic": 14, "four_phonon_percent_of_heat_carrying_phonons_scattering": 7, "tunnelling_percent_of_conductivity": 6}, "measured": ["Measured on Nb2O5 (amorphous): thermal conductivity 1 W/(m K) (film, 298 K, before heating, picosecond thermoreflectance).", "Measured on Nb2O5 (amorphous): thermal conductivity 1.1 W/(m K) (film, 298 K, after heating to 500 C, picosecond thermoreflectance)."], "structure": {"cell": {"a": 6.658, "b": 3.792, "c": 6.843, "beta": 90.36}, "sites": [["Nb", "2e", 0.1984, 0.25, 0.106], ["Nb", "2e", 0.734, 0.25, 0.3088], ["O", "2e", 0.0327, 0.25, 0.3223], ["O", "2e", 0.251, 0.25, 0.7914], ["O", "2e", 0.459, 0.25, 0.1729], ["O", "2e", 0.6712, 0.25, 0.5511], ["O", "2e", 0.8585, 0.25, 0.9682]], "relaxed_in": "r²SCAN+rVV10", "starting_structure": "a calculated one from the Materials Project"}, "ground_state": {"method": "r²SCAN+rVV10", "program": "dft", "energy_above_hull_meV_per_atom": 68, "magnetic_order": "none"}, "notes_on_the_results": {"notes": ["The conductivity would be 8% higher without four-phonon scattering, and 3% lower in the relaxation-time approximation.", "Our own correction for the longest sound waves, which phono3py's mesh samples poorly, gives 11% of the conductivity.", "The grains' walls are taken to scatter every phonon. The conductivity in grains includes 0.40 W/(m K) of tunnelling, which was calculated again with the walls' scattering added to the modes' widths. The values by axis within one grain include tunnelling.", "Tunnelling isn't calculated again for the mean values without four-phonon scattering and with one isotope of each element, but is held at 0.40 W/(m K).", "By the fitted force constants, the lowest optical mode at Γ is 96 cm⁻¹, moving the atoms mostly along a, with 87% of its kinetic energy on Nb (48% on Nb2 and 39% on Nb1) and 13% on O; and the lowest mode of the waves that double the cell, at q = (0, 0, 1/2), is 25 cm⁻¹, with 73% of its kinetic energy on Nb (43% on Nb1 and 31% on Nb2) and 27% on O. Under 40 cm⁻¹ the fit can be off by tens of cm⁻¹, and can hide a weak instability. A mode can be low because its atoms are heavy, so these shares needn't show which atom is held most loosely. But a separate calculation by frozen waves gave 39 cm⁻¹ for the lowest mode of the waves that double the cell. So at least one of the two calculations is off there, and the conductivity may be too.", "A separate calculation of its harmonic spectrum, by frozen waves, found no imaginary mode at its own wavevectors.", "The remaining notes are on the crystal's structure and ground state.", "The crystal's relaxation moved far from the starting structure.", "The crystal lies 68 meV per atom above another structure of this formula, a measured one (COD 1528678) in space group C2/c."]}, "run_times": {"this_property": ["Drawing of randomly displaced supercells: 2 s on 4 vCPUs (AMD EPYC).", "r²SCAN+rVV10 single point, 26 runs: from 17 s to 24 s (both of those: 42 atoms, 2×2×2 k-mesh) on 4 vCPUs (AMD EPYC), summing to 8.5 min.", "r²SCAN+rVV10 single point, 78 runs: from 7 s (70 atoms, 4 k-points) to 16 s (70 atoms, 10 k-points) on 16 vCPUs (AMD EPYC), summing to 13 min.", "r²SCAN DFPT permittivity and Born charges with their ground state (14 atoms, 48 k-points, further k-points of its own for the field's response): 11 s on 16 vCPUs (AMD EPYC).", "phono3py and FourPhonon, phonon Boltzmann transport with three-phonon scattering and randomly sampled four-phonon processes, after a fit of force constants to given forces (14 atoms, 539 three-phonon q-points): 5.0 min on 16 vCPUs (AMD EPYC).", "Together these used 5.5 vCPU-hours."]}}